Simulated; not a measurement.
{"formula": "MgAlSi", "space_group": "P4/nmm", "property": "plasma frequency and Fermi velocity", "method": {"name": "r²SCAN", "program": "The DFT code and BoltzTraP2 26.3.1", "known_error": "In our tests on 28 metals, its plasma frequencies missed the measured ones by 13% in the median and were mostly too high, most of all in the magnets Fe and FeSn, at 1.7 and 2.6 times the measured."}, "notes": ["BoltzTraP2 interpolated the bands from 180 irreducible k-points. The sums over the Fermi surface are at 300 K, without spin–orbit coupling. The plasma frequency is Drude's, unscreened. All electrons are taken to have one mean free path λ, which isn't calculated. Correlations that make electrons heavier are left out."], "caution": "The crystal's structure or ground state is in some doubt; see the notes after the results.", "structure": {"origin_choice": 2, "cell": {"a": 4.011, "c": 6.656}, "sites": [["Mg", "2c", 0.25, 0.25, 0.3503], ["Al", "2a", 0.75, 0.25, 0], ["Si", "2c", 0.25, 0.25, 0.7567]], "relaxed_in": "r²SCAN", "starting_structure": "a calculated one from the Alexandria database"}, "values": {"plasma_frequency_eV": 7.11, "rms_fermi_velocity_1e5_m_per_s": 9.95, "resistivity_times_mean_free_path_1e-16_ohm_m2": 10.4, "lowest_plasma_frequency_eV": 4.54, "highest_plasma_frequency_eV": 8.09, "resistivity_times_mean_free_path_along_best_axis_1e-16_ohm_m2": 8.34, "resistivity_times_mean_free_path_along_worst_axis_1e-16_ohm_m2": 20.5}, "ground_state": {"method": "r²SCAN", "program": "dft", "energy_above_hull_meV_per_atom": 104, "magnetic_order": "none"}, "notes_on_the_results": {"notes": ["The plasma frequency is 8.09 eV in the ab plane and 4.54 along c, with a root mean square of 7.11. On their own k-mesh, these sums have 0.35 states per eV and atom at the Fermi level.", "The resistivity times λ is 8.34 × 10⁻¹⁶ Ω m² in the ab plane and 20.5 along c, with a harmonic mean of 10.4.", "The remaining notes are on the crystal's structure and ground state.", "Another structure of this formula, one from the Materials Project in space group Pnma, lies 27 meV per atom below the crystal."]}, "run_times": {"this_property": ["r²SCAN single point with band energies, 3 runs (6 atoms, 392 k-points): from 7 s (bands at 75 k-points) to 13 s (bands at 320 k-points) on 4 vCPUs (Intel Xeon), summing to 29 s.", "BoltzTraP2, band interpolation and Boltzmann transport, 2 runs (6 atoms, 4 bands): 11 s (75 irreducible k-points) and 13 s (180 irreducible k-points) on 4 vCPUs (AMD EPYC).", "Together these used 3.5 vCPU-minutes."]}}